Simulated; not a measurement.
{"formula": "TiCoNi", "space_group": "P-3m1", "property": "magnetic moments under pressure", "method": {"name": "r²SCAN, from cells of slightly less and more volume with the shape and atoms relaxed, at 0 K", "program": "dft", "known_error": "In our tests of r²SCAN on three strongly magnetic metals, the net moment's fall with pressure was within 12% of the measured one in two of them, but three times too small in YFe₂, and in 29 crystals whose d ln m/d ln V was 1 or more, another meta-GGA found no magnetic order in half, and typically differed by a factor of two in the rest."}, "notes": ["The remaining notes are on the crystal's structure and ground state.", "r²SCAN puts the magnetic metals Cr, Fe and Co too low in energy beside many of their compounds, so one that has been made can seem unstable, most of all where that element is among its competing phases.", "r²SCAN can give a metal moments that are too large, or that the real one lacks, and can choose the wrong order."], "caution": "Some of these results are doubtful; see the notes after them.", "structure": {"cell": {"a": 4.127, "c": 4.971}, "sites": [["Ti", "2d", "1/3", "2/3", 0.2065], ["Co", "2d", "1/3", "2/3", 0.7004], ["Ni", "1a", 0, 0, 0], ["Ni", "1b", 0, 0, 0.5]], "relaxed_in": "r²SCAN", "starting_structure": "a calculated one from the Alexandria database"}, "values": {"log_moment_slope_with_log_volume": null, "hydrostatic_bulk_modulus_GPa": null}, "ground_state": {"method": "r²SCAN", "program": "dft", "energy_above_hull_meV_per_atom": 138, "magnetic_order": "ferromagnetic"}, "notes_on_the_results": {"notes": ["Under pressure the energy jumps in a strained cell, as it does where the electrons end in another state, so the numbers that follow may be far off, and don't count as results. With 2% less and more volume (steps of 0.02 in ln V), and the shape and atoms relaxed, in the same magnetic order, the pressure changes by +1.55 and −3.25 GPa, which is a bulk modulus of 120 GPa. Each 1% of volume changes a by 0.28% and c by 0.44%. The integral of the spin density's size, which is 0.75 μB per atom, changes by −14.75% when squeezed and by +5.56% when stretched. Those make no single slope, as where the spin state changes. The squeezed side alone gives a d ln m/d ln V of 7.38 and the stretched side 2.78, and neither counts as a result.", "Its elastic constants didn't settle whether the structure is mechanically stable, and these results are for it with its symmetry kept.", "The remaining notes are on the crystal's structure and ground state.", "The crystal's relaxation began in space group P6_3/mmc with 6 atoms in the primitive cell, and didn't keep that symmetry."]}, "run_times": {"this_property": ["r²SCAN relaxation in a fixed cell, 7 runs (12 atoms, 576 k-points, spin-polarised): from 13 s (1 step) to 35 s (3 steps) on 16 vCPUs, summing to 3.0 min."]}}